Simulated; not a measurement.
{"formula": "SmH3", "space_group": "P-3c1", "property": "surface energy and band edges", "of": {"face": "(1 0 -1 1)", "termination": "2 H, with H at 0.34 Å and Sm at 0.64 Å beneath it as cut"}, "method": {"name": "r²SCAN on a slab, with HSE06 for the band edges that are marked so", "program": "our DFT code", "known_error": "In our tests on ten faces, ionisation energies were on average 0.4 eV off in HSE06 and 0.8 in r²SCAN, and up to 1.1 and 1.7 too low (MgO), and seven faces' affinities 0.3 and 0.4 eV off on average, and up to 0.9 and 1.2; the surface energy is untested."}, "notes": ["The cut isn't flat, but goes round some atoms.", "The band edges leave out the 4f levels of Sm, which may really lie in the gap and set the ionisation energy or the affinity.", "The slab is bare and stoichiometric. A learned potential (PET-OMat) chose its cut and starting positions, from which r²SCAN relaxed it, with its middle held. A reconstruction may have been missed.", "The remaining notes are on the crystal's structure and ground state.", "Sm is calculated as trivalent, with its 4f electrons held in the core, so their moment and levels are left out. Its PAW file is pslibrary's, regenerated with an added f projector that was set by agreement with VASP.", "Sm's empty 4f level may really lie below the conduction band, and narrow the gap."], "caution": "The crystal's structure or ground state is in some doubt; see the notes after the results.", "structure": {"cell": {"a": 6.533, "c": 6.801}, "sites": [["Sm", "6f", 0.3371, 0, 0.25], ["H", "2a", 0, 0, 0.25], ["H", "4d", "1/3", "2/3", 0.1855], ["H", "12g", 0.0302, 0.3513, 0.9081]], "relaxed_in": "r²SCAN", "starting_structure": "a calculated one from the Materials Project", "slab": {"atoms": 120, "thickness_A": 21.7, "surface_cell": {"a": 6.53, "b": 9.43, "gamma": 69.7}}}, "values": {"surface_energy_J_per_m2": 1.07, "ionisation_energy_eV": 4.16, "electron_affinity_eV": 4.02, "ionisation_energy_hse06_eV": 4.32, "electron_affinity_hse06_eV": 3.89, "gap_at_face_eV": 0.14, "tensile_surface_stress_averaged_over_directions_N_per_m": 0.7, "outer_atoms_move_out_from_slab_middle_A": {"H": {"least": -0.37, "greatest": 0.04}}}, "ground_state": {"method": "r²SCAN", "program": "our DFT code", "energy_above_hull_meV_per_atom": 0, "magnetic_order_without_4f_moments": "none"}, "notes_on_the_results": {"notes": ["The cut breaks 31.1 Sm–H (2.20 to 2.58 Å) bonds per nm², besides 13.8 Sm–Sm (3.75 to 3.81 Å) and 3.5 H–H (2.18 Å) contacts, for the two new faces together.", "The remaining notes are on the crystal's structure and ground state.", "In r²SCAN, a gap as narrow as this crystal's is often half the real one, or less."]}, "run_times": {"this_property": ["The learned potential PET-OMat, first guess at the structure, which DFT may not use (24 atoms): 12 s on 4 vCPUs (AMD EPYC).", "The learned potential PET-OMat, screening and relaxations of candidate slabs, 3 runs (at most 128 atoms): from 82 s (1 face) to 9.7 min (12 faces) on 16 vCPUs (AMD EPYC), summing to 13 min.", "Our DFT code, r²SCAN relaxation in a fixed cell, 6 runs (cell with vacuum): from 12 s (48 atoms, 16 k-points, 5 steps) to 45 s (120 atoms, 12 k-points, 4 steps) on 16 vCPUs, summing to 2.8 min.", "Our DFT code, r²SCAN single point, 8 runs (cell with vacuum): from 5 s (48 atoms, 9 k-points) to 42 s (72 atoms, 25 k-points) on 16 vCPUs, summing to 2.9 min.", "Our DFT code, r²SCAN single point, 4 runs: from 14 s (24 atoms, 5×5×5 k-mesh) to 40 s (24 atoms, 150 k-points) on 4 vCPUs (Intel Xeon), summing to 1.8 min.", "Our DFT code, r²SCAN single point with band energies, 3 runs (cell with vacuum): from 16 s (72 atoms, 25 k-points, bands at 8 k-points) to 80 s (120 atoms, 15 k-points, bands at 17 k-points) on 16 vCPUs (Intel Xeon), summing to 2.5 min.", "Our DFT code, r²SCAN single point with band energies, 2 runs (24 atoms, bands at 1 k-point): 11 s (4×4×4 k-mesh) and 14 s (5×5×5 k-mesh) on 4 vCPUs (Intel Xeon).", "Our DFT code, HSE06 single point, 4 runs: from 31 s (24 atoms, 4×4×4 k-mesh) to 19 min (72 atoms, 6 k-points, cell with vacuum) on 16 vCPUs, summing to 28 min.", "Our DFT code, HSE06 single point with band energies (24 atoms, 4×4×4 k-mesh, bands at 4 k-points): 2.1 min on 16 vCPUs (AMD EPYC).", "Together these used 14 vCPU-hours.", "These runs were for 3 cuts of its faces together."]}}